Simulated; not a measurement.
{"formula": "Tb2O(SeO3)2", "space_group": "P4_2/ncm", "property": "effective masses", "method": {"name": "r²SCAN without spin–orbit coupling or phonons, as the bare bands' conductivity masses, averaged over each edge's carriers at 300 K", "program": "Our DFT code and BoltzTraP2 26.3.1", "known_error": "We have no test with 4f electrons in the core, and in our tests against HSE06 with spin–orbit coupling, r²SCAN's mean masses were 8% off for the electrons of 12 semiconductors and 13% off for the holes of nine, which were mostly too light."}, "notes": ["A carrier's mass is the harmonic mean over directions.", "The distance to the next band is the least at one k-point, among the states within 0.1 eV of the edge.", "Real 4f levels, which are left out, can lie within the gap, and then take the place of a band edge.", "The remaining notes are on the crystal's structure and ground state.", "Tb is calculated as trivalent, with its 4f electrons held in the core, so their moment and levels are left out. Its PAW file is pslibrary's, regenerated with an added f projector that was set by agreement with VASP.", "Tb's filled 4f level can really lie above the anions' bands, and narrow the gap greatly.", "The gap in r²SCAN is usually too narrow, unless a real 4f level lies inside it."], "values": {"electron_mass_mₑ": 1.4, "electron_masses_by_direction_mₑ": {"in the ab plane": 2.5, "along c": 0.78}, "electron_density_of_states_mass_mₑ": 1.7, "effective_density_of_conduction_states_at_300_K_per_cm3": 5.5e+19, "conduction_bottom_at": "Γ", "distance_to_the_next_conduction_band_eV": 0.12, "hole_mass_mₑ": 2.5, "hole_masses_by_direction_mₑ": {"in the ab plane": 27, "along c": 0.9}, "hole_density_of_states_mass_mₑ": 7.2, "effective_density_of_valence_states_at_300_K_per_cm3": 4.9e+20, "valence_top_at": "Γ", "distance_to_the_next_valence_band_eV": 0.0}, "structure": {"origin_choice": 2, "cell": {"a": 10.602, "c": 5.218}, "sites": [["Tb", "8g", 0.1279, 0.8721, 0.5], ["Se", "8i", 0.128, 0.128, 0.0353], ["O", "4b", 0.75, 0.25, 0.75], ["O", "8i", 0.0648, 0.0648, 0.3079], ["O", "16j", 0.0024, 0.6794, 0.6269]], "relaxed_in": "r²SCAN", "starting_structure": "a measured one from the Crystallography Open Database"}, "ground_state": {"method": "r²SCAN", "program": "our DFT code", "energy_above_hull_meV_per_atom": 0, "magnetic_order_without_4f_moments": "none"}, "run_times": {"this_property": ["Our DFT code, r²SCAN single point with band energies, 6 runs (44 atoms, 24 k-points): from 14 s (bands at 18 k-points) to 85 s (bands at 320 k-points) on 16 vCPUs (AMD EPYC), summing to 5.0 min.", "BoltzTraP2, band interpolation and Boltzmann transport (44 atoms, 8 bands, 285 irreducible k-points): 5 s on 4 vCPUs (AMD EPYC).", "Together these used 80 vCPU-minutes."]}}